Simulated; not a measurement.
{"formula": "RhZnGe", "space_group": "I4/mmm", "property": "orbital make-up of the electronic states", "method": {"name": "r²SCAN, with Löwdin's projections of the states", "program": "our DFT code", "known_error": "In our tests on 61 crystals, our DFT code and VASP agreed within 0.05 eV on a centre and 1 point on a share nine times in ten, but another choice of orbitals often changes a share by 10 to 60% of itself, and typically moves a centre by 0.1 eV, or by 0.3 for an early metal's d and 0.7 for a metal's p."}, "notes": ["Our DFT code projects the states on free atoms' orbitals, made orthogonal by Löwdin's method, and our own script averages over energy, so counts and shares are approximate.", "A shell's centre is the mean energy of the middle 80% of its filled states, over all its element's atoms, and its marks are the means around their 10% and 90% points. Its count includes its share of the bonds, so a formally empty shell has one too.", "In our tests against measurement (in arXiv:1505.05245 and arXiv:2007.11150), r²SCAN put the d states of Zn and Cd 1.6 to 3.2 eV too high.", "Energies are from the Fermi level, and states are counted down to −12 eV, or −17 for Zn 3d, Ge 4s and Ge 4p. A shell may have gaps between its marks, so its centre is a mean and needn't be a level. Weight in a distant band can pull a mark far out, and the centre too.", "Densities of states are of both spins, and are converged to about 5%, except beside narrow peaks and in dips. Those at the Fermi level are averaged over about 0.1 eV, so beside a steep edge they take in its tail.", "The rest of the states lies in shells that aren't named, such as most elements' outer s, or in no orbital, as between the atoms. Most metals' empty p shells aren't projected on, so their neighbours' counts and shares take in part of that weight."], "caution": "The crystal's structure or ground state is in some doubt; see the notes after the results.", "structure": {"cell": {"a": 2.989, "c": 20.048}, "sites": [["Rh", "4e", 0, 0, 0.1288], ["Zn", "4e", 0, 0, 0.2889], ["Ge", "4e", 0, 0, 0.4389]], "relaxed_in": "r²SCAN", "starting_structure": "a calculated one from the Alexandria database"}, "values": {"filled_shells": {"Rh 4d": {"electrons_per_atom": 8.5, "centre_eV": -3.14, "lower_mark_eV": -5.8, "upper_mark_eV": -1.4}, "Zn 3d": {"electrons_per_atom": 10.0, "centre_eV": -7.75, "lower_mark_eV": -8.3, "upper_mark_eV": -7.2}, "Ge 4s": {"electrons_per_atom": 1.4, "centre_eV": -9.46, "lower_mark_eV": -12.0, "upper_mark_eV": -3.8}, "Ge 4p": {"electrons_per_atom": 2.6, "centre_eV": -4.42, "lower_mark_eV": -9.0, "upper_mark_eV": -1.3}}, "states_at_the_fermi_level_per_eV_per_atom": 0.4, "mean_states_per_eV_per_atom_in_ranges_from_the_fermi_level": {"−1.5 to 0 eV": 0.33, "−0.3 to 0 eV": 0.49, "0 to 0.3 eV": 0.43, "0 to 1.5 eV": 0.33}, "shares_at_the_fermi_level_percent": {"Rh 4d": 51, "Ge 4p": 15, "Ge 4s": 8, "Zn 3d": 1, "the rest": 25}, "states_at_the_fermi_level_per_eV_per_atom_of_its_element": {"Rh 4d": 0.62, "Zn 3d": 0.008, "Ge 4s": 0.091, "Ge 4p": 0.18}}, "ground_state": {"method": "r²SCAN", "program": "our DFT code", "energy_above_hull_meV_per_atom": 83, "magnetic_order": "antiferromagnetic", "kind_of_order_is_decided_in_this_method": false}, "notes_on_the_results": {"notes": ["Within 1.5 eV of the Fermi level the density of states, per eV and atom and averaged over about 0.1 eV, is highest (0.52) at +0.30 eV. It stays above half of that from −0.47 to +0.97 eV. Within 1.5 eV of the Fermi level it is lowest (0.20) at +1.40 eV.", "The remaining notes are on the crystal's structure and ground state.", "The magnetic order is undecided, since the lowest states are too close to rank with confidence. Only some starts reach its moments, and DFT often gives such a metal moments that the real one lacks, so this one's may not be real."]}, "run_times": {"this_property": ["Our DFT code, r²SCAN single point with density of states (12 atoms, 432 k-points, 1,936-point k-mesh for the density of states, spin-polarised): 53 s on 16 vCPUs (Intel Xeon)."]}}